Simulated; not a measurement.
{"formula": "SnTe", "space_group": "R3m", "property": "spin–orbit splittings at the band edges", "method": {"name": "r²SCAN with spin–orbit coupling", "program": "dft", "known_error": "In our tests on 11 semiconductors with no atom heavier than tellurium, r²SCAN's split-off energies were typically 5% under the measured ones (in Carrier and Wei, arXiv:cond-mat/0403409), while its gaps are usually too narrow, and its spin splittings have had only one test against measurement (Sakano et al., arXiv:1205.3005)."}, "notes": ["The bands, and so the gap, were made self-consistent with spin–orbit coupling, with no atom moved.", "Coordinates of k are in the reciprocal axes of the conventional cell.", "The remaining notes are on the crystal's structure and ground state.", "The ground state's two gaps alone don't show whether spin–orbit coupling has inverted the bands.", "With spin–orbit coupling a gap in r²SCAN+rVV10 is usually too narrow, unless the bands are inverted, so it needn't be nearer the real one than the gap without."], "caution": "Some of these results are doubtful; see the notes after them.", "structure": {"cell": {"a": 4.469, "c": 11.078}, "sites": [["Sn", "3a", 0, 0, 0], ["Te", "3a", 0, 0, 0.4852]], "relaxed_in": "r²SCAN+rVV10", "starting_structure": "a calculated one from the Open Quantum Materials Database"}, "values": {"r²SCAN_gap_without_the_coupling_eV": 0.26, "r²SCAN_gap_with_the_coupling_eV": 0.09, "valence_top_at": "near k = (0.49, 0.01, 0.5)", "conduction_bottom_at": "near k = (0.49, 0.02, 0.5)", "valence_spin_splitting_meV": 140, "valence_spin_splitting_coefficient_α_eV_Å": 3.8, "conduction_spin_splitting_meV": 170, "conduction_spin_splitting_coefficient_α_eV_Å": 4.6}, "measured": ["The measured band gap is about 0.18 eV, at 300 K, for the crystal whose published structure has space group Fm-3m (quoted by Nan et al., ACS Applied Materials & Interfaces, 2023).", "A measured gap includes the effects of vibrations and of spin–orbit coupling, which usually narrow it, and an optical one is lower again by the exciton's binding. Where the gap is indirect, a value that isn't said to be direct or indirect may be the lowest direct gap.", "Measured on SnTe (NaCl type, Fm-3m): band gap 0.18 eV (300 K).", "Measured on SnTe (rock salt): band gap 0.18 eV (300 K, direct).", "Measured on SnTe (Fm-3m): band gap 0.3 eV (0 K)."], "ground_state": {"method": "r²SCAN+rVV10", "program": "dft", "energy_above_hull_meV_per_atom": 0, "magnetic_order": "none"}, "notes_on_the_results": {"notes": ["In so narrow a gap the coupling may have inverted the bands, which this calculation doesn't check.", "r²SCAN's gap with the coupling, 0.09 eV, is well under HSE06's with spin–orbit coupling, 0.18, which can make the spin splittings many times too large.", "Without the coupling, neither edge is a threefold level that lies clear of the other bands, so no split-off energy is given.", "Spins at the valence edge: the band's two branches lie 139 meV apart. The edge lies 0.020 Å⁻¹ from the zone-boundary point k = (0.5, 0, 0.5), where time reversal makes them meet, and 52 meV higher than the band there. Near that point they part by 2αk, with a linear coefficient α of 3.78 eV Å along [0 1 0], 2.88 roughly along [1 0 3], and next to nothing at right angles to both. The spins circle round the point at right angles to k, in Rashba's pattern. Their component along any one axis makes up at most 54% of their squared length, with each direction of k weighted by its splitting squared. By the same measure, Rashba's pattern makes up 99%.", "Spins at the conduction edge: the band's two branches lie 167 meV apart. The edge lies 0.027 Å⁻¹ from the zone-boundary point k = (0.5, 0, 0.5), where time reversal makes them meet, and 89 meV lower than the band there. Near that point they part by 2αk, with a linear coefficient α of 4.56 eV Å along [0 0 1], 3.93 along [0 1 0], and next to nothing at right angles to both. The spins mix Rashba's pattern with Dresselhaus's. Their component along any one axis makes up at most 88% of their squared length, with each direction of k weighted by its splitting squared. By the same measure, Rashba's pattern makes up 79%. The points that are equivalent to it, or nearly, have other axes, and over them all the share is 45%.", "The remaining notes are on the crystal's structure and ground state.", "In r²SCAN+rVV10, a gap as narrow as this crystal's is often half the real one, or less."]}, "run_times": {"this_property": ["r²SCAN single point, 2 runs (2 atoms): 4 s (5×5×5 k-mesh) and 6 s (9×9×9 k-mesh) on 4 vCPUs (AMD EPYC).", "r²SCAN single point with band energies, 3 runs (2 atoms, 7×7×7 k-mesh): from 4 s (bands at 20 k-points) to 8 s (bands at 190 k-points) on 4 vCPUs (AMD EPYC), summing to 17 s.", "r²SCAN+SOC single point with band energies (2 atoms, 6×6×6 k-mesh, with a search for the band edges over many further k-points): 12 s on 4 vCPUs (AMD EPYC).", "Together these used 2.6 vCPU-minutes."]}}